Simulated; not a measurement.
{"formula": "CeCrF5", "space_group": "C2/c", "property": "a calculation that gave no result", "of": {"calculation": "magnetocrystalline anisotropy", "settings": {"functional": "r2SCAN", "self-consistent": false}}, "method": {"name": "magnetocrystalline anisotropy, for the crystal as relaxed in r²SCAN+U (U = 1 eV on Ce and 1 eV on Cr)", "program": "dft"}, "notes": ["The remaining notes are on the crystal's structure and ground state.", "In our tests on five chlorides and bromides, the gap in r²SCAN with a U was up to 1.5 eV too narrow. We have tested no fluoride, whose gap may be several eV too narrow.", "r²SCAN+U can choose the wrong magnetic order, or give one to a crystal that really has none."], "caution": "The crystal's structure or ground state is in some doubt; see the notes after the results.", "structure": {"cell": {"a": 9.184, "b": 7.348, "c": 7.625, "beta": 113.32}, "sites": [["Ce", "4e", 0, 0.4429, 0.25], ["Cr", "4a", 0, 0, 0], ["F", "4e", 0, 0.1046, 0.25], ["F", "8f", 0.0128, 0.3217, 0.9643], ["F", "8f", 0.2295, 0.0364, 0.6214]], "relaxed_in": "r²SCAN+U (U = 1 eV on Ce and 1 eV on Cr)", "starting_structure": "a calculated one from the Alexandria database"}, "ground_state": {"method": "r²SCAN+U", "program": "dft", "energy_above_hull_meV_per_atom": 90, "magnetic_order": "ferromagnetic", "kind_of_order_is_decided_in_this_method": false}, "notes_on_the_results": {"notes": ["The anisotropy is not settled, since the spins' response to spin–orbit coupling comes out unstable. An unstable response may be the method's fault, or the calculated collinear order may be no minimum.", "The remaining notes are on the crystal's structure and ground state.", "The lowest calculated mixture of competing phases rests on the fitted energy of Cr, with which that metal's compounds are usually off by 0.1 eV for each of its atoms, and seldom by over 0.3. Alloys and other metal-rich compounds of Cr are left out in r²SCAN+U, and one of them might lower the mixture.", "The magnetic order is undecided, since the lowest states are too close to rank with confidence."]}, "run_times": {"this_calculation": ["r²SCAN single point with force-theorem magnetic anisotropy, stopped by an error, 3 runs (14 atoms, 45 k-points, spin-polarised): 41 to 68 s each on 16 vCPUs, summing to 2.6 min."]}}